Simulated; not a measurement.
{"formula": "LiTlPo", "space_group": "P4/nmm", "property": "effective masses", "method": {"name": "r²SCAN+rVV10 without spin–orbit coupling or phonons, as the bare bands' conductivity masses, averaged over each edge's carriers at 300 K", "program": "The DFT code and BoltzTraP2 26.3.1", "known_error": "Without spin–orbit coupling, masses in compounds of Tl, Pb, Bi, Po or At can be far off, and in our tests on two lead chalcogenides were about four times the measured ones or more."}, "notes": ["A carrier's mass is the harmonic mean over directions.", "The distance to the next band is the least at one k-point, among the states within 0.1 eV of the edge.", "Spin–orbit coupling on its heavy atoms can change the masses markedly.", "Coordinates of k are in the reciprocal axes of the conventional cell.", "The remaining notes are on the crystal's structure and ground state.", "Nearly all the compounds of Po from which the hull is built are copies of like elements' compounds, so a missing competing phase is likelier than usual.", "The ground state's two gaps alone don't show whether spin–orbit coupling has inverted the bands.", "Without spin–orbit coupling, the gap in r²SCAN+rVV10 of a compound of Pb, Bi or Po can be far wider than the real one, as it is in PbTe and Bi₂Te₃.", "With spin–orbit coupling a gap in r²SCAN+rVV10 is usually too narrow, unless the bands are inverted, so it needn't be nearer the real one than the gap without."], "structure": {"origin_choice": 2, "cell": {"a": 4.886, "c": 7.477}, "sites": [["Li", "2a", 0.75, 0.25, 0], ["Tl", "2c", 0.25, 0.25, 0.3328], ["Po", "2c", 0.25, 0.25, 0.7862]], "relaxed_in": "r²SCAN+rVV10", "starting_structure": "a guess, made by putting other elements into another crystal's structure, with its cell estimated from like compounds, by learned potentials and a fit to DFT's volumes"}, "values": {"electron_mass_mₑ": 0.24, "electron_masses_by_direction_mₑ": {"in the ab plane": 0.35, "along c": 0.14}, "electron_density_of_states_mass_mₑ": 0.9, "effective_density_of_conduction_states_at_300_K_per_cm3": 2.1e+19, "conduction_bottom_at": "near k = (0.31, 0.31, 0.5)", "distance_to_the_next_conduction_band_eV": 0.62, "hole_mass_mₑ": 0.36, "hole_masses_by_direction_mₑ": {"in the ab plane": 0.26, "along c": 1.3}, "hole_density_of_states_mass_mₑ": 1.1, "effective_density_of_valence_states_at_300_K_per_cm3": 3e+19, "valence_top_at": "near k = (0.4, 0, 0)", "distance_to_the_next_valence_band_eV": 0.24}, "ground_state": {"method": "r²SCAN+rVV10", "program": "dft", "energy_above_hull_meV_per_atom": 8, "magnetic_order": "none"}, "run_times": {"this_property": ["r²SCAN+rVV10 single point with band energies (6 atoms, 75 k-points, bands at 40 k-points): 12 s on 4 vCPUs (Intel Xeon).", "r²SCAN+rVV10 single point with band energies, 5 runs (6 atoms, 75 k-points): from 5 s (bands at 200 k-points) to 15 s (bands at 320 k-points) on 16 vCPUs, summing to 43 s.", "BoltzTraP2, band interpolation and Boltzmann transport (6 atoms, 4 bands, 685 irreducible k-points): 19 s on 4 vCPUs (Intel Xeon).", "Together these used 14 vCPU-minutes."]}}